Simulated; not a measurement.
{"material": "monolayer phosphorene on Tl(10-10)", "family": "contacts to monolayer semiconductors", "design": {"channel": "phosphorene", "contact": "Tl", "face": "(10-10)"}, "system": "monolayer phosphorene on Tl(10-10)", "channel": "phosphorene", "contact": "Tl", "contact_structure": "hcp", "contact_face": "(10-10)", "method": "One unstrained sheet on a slab of the contact, relaxed in r²SCAN+rVV10 by our DFT code, with 0.1 eV of Gaussian smearing, from a structure that the learned potential PET-MAD had chosen and relaxed. The free sheet's HSE06 band edges, with spin–orbit shifts from r²SCAN in VASP, are placed by the electrostatic potential at the sheet's innermost atoms. The values are the cells' weighted mean.", "check_against_measurements": {"summary": "Against published spectra of 18 monolayers on clean conductors (such as those of Bruix et al.), hole barriers were 0.20 eV off (root mean square, and 0.64 at worst), and the change from one channel to another 0.13 eV off, while three monolayer transistors' electron barriers (Xing et al. and Liu et al.) were 0.16 to 0.63 eV under the calculated ones. The change from one contact to another is much less sure: in those spectra it was 0.23 eV off, no better than predicting no change (0.20), and in devices, mostly of thicker flakes that were calculated as one sheet, it was 0.34 eV off against 0.42, a gain that rests on one laboratory's series, with only 5 of 14 large calculated changes measured at half their size or more. One more measured contact gave no result, as its relaxation didn't settle. A later comparison, with one spectrum each of MoSSe, WSSe, PtTe₂, phosphorene, arsenene and PbI₂ (such as that of Sakano et al.), was worse: their hole barriers were 0.38 eV off (0.73 for phosphorene), and a change of channel 0.41 eV, against 0.73 for predicting none. Beyond those, only the dichalcogenides of Mo and W, PtSe₂, InSe and GaSe were compared. The other properties, the metallic compounds and most of the other contacts weren't.", "properties": {"electron barrier": {"bar": "missed, with an error of 0.23 eV in a change of contact in spectra, against 0.20 for predicting no change, though it met the bar in devices and, over all the spectra, for a change of channel", "least_change_taken_as_resolved": "0.45 eV"}, "hole barrier": {"bar": "missed, with an error of 0.23 eV in a change of contact in spectra, against 0.20 for predicting no change, though it met the bar in devices and, over all the spectra, for a change of channel", "least_change_taken_as_resolved": "0.45 eV"}}, "failed": {"a barrier's change between two contacts, against spectra": "an error in a change of 0.23 eV, against a bar of 0.40 and 0.20 for predicting no change, though it beat that against devices"}}, "limits": "This is an ideal, clean and static contact to an undoped sheet, unlike a metal that is evaporated straight onto one. The free sheet's edges are moved rigidly, which leaves out the contact's screening of the gap and the mixing of their states. Barriers read from transistors can be far lower. Only pure Fe, Co and Ni have spin, and no charge density wave is looked for, though a contact's free top layer can relax into one. The sheet can shift one thin slab's work function by up to about 0.3 eV.", "definitions": "The electron barrier is the sheet's conduction edge less the Fermi level, and the hole barrier the Fermi level less its valence edge. The spacing is between the two facing planes of atoms. The work of separation parts the two without letting either relax.", "free_sheet": {"structure": "black phosphorus", "lattice_A": [3.287, 4.587], "ionisation_energy_eV": 5.432, "electron_affinity_eV": 3.915}, "values": {"electron_barrier_eV": 0.307, "hole_barrier_eV": 1.211, "work_function_of_slab_underside_eV": 3.674, "vacuum_level_change_on_adding_sheet_eV": 0.677, "rigid_work_of_separation_J_per_m2": 0.484, "spacing_between_outer_planes_A": 2.946}, "cells": [{"contact_thickness": "6 planes", "contact_strains": [0.0056, -0.0215], "area_A2": 150.74, "weight": 0.5, "values": {"electron_barrier_eV": 0.358, "hole_barrier_eV": 1.16, "work_function_of_slab_underside_eV": 3.745, "vacuum_level_change_on_adding_sheet_eV": 0.651, "rigid_work_of_separation_J_per_m2": 0.47, "spacing_between_outer_planes_A": 2.949}, "largest_force_eV_per_A": 0.033, "structure_from_learned_potential": {"cell_A": [[6.573, 9.173, 0.0], [-13.147, 4.587, 0.0], [0.0, 0.0, 25.935]], "symbols": ["P", "P", "P", "P", "P", "P", "P", "P", "P", "P", "P", "P", "P", "P", "P", "P", "P", "P", "P", "P", "P", "P", "P", "P", "P", "P", "P", "P", "P", "P", "P", "P", "P", "P", "P", "P", "P", "P", "P", "P", "Tl", "Tl", "Tl", "Tl", "Tl", "Tl", "Tl", "Tl", "Tl", "Tl", "Tl", "Tl", "Tl", "Tl", "Tl", "Tl", "Tl", "Tl", "Tl", "Tl", "Tl", "Tl", "Tl", "Tl", "Tl", "Tl", "Tl", "Tl", "Tl", "Tl", "Tl", "Tl", "Tl", "Tl", "Tl", "Tl", "Tl", "Tl", "Tl", "Tl", "Tl", "Tl", "Tl", "Tl", "Tl", "Tl", "Tl", "Tl"], "positions_A": [[-11.325, 12.613, 18.916], [-9.675, 14.06, 18.924], [-9.694, 14.925, 16.831], [-11.351, 16.388, 16.826], [-8.037, 12.605, 18.865], [-6.398, 14.06, 18.899], [-6.412, 14.928, 16.806], [-8.05, 16.415, 16.773], [-8.035, 17.197, 18.896], [-6.388, 18.646, 18.906], [-6.396, 19.51, 16.819], [-8.062, 20.965, 16.817], [-4.766, 12.598, 18.898], [-3.133, 14.059, 18.878], [-3.134, 14.878, 16.765], [-4.755, 16.388, 16.729], [-4.746, 17.195, 18.854], [-3.118, 18.66, 18.869], [-3.123, 19.524, 16.763], [-4.767, 21.01, 16.79], [-1.479, 8.024, 18.935], [0.168, 9.474, 18.935], [0.178, 10.286, 16.82], [-1.482, 11.749, 16.81], [-1.492, 12.607, 18.906], [0.154, 14.059, 18.89], [0.165, 14.837, 16.768], [-1.47, 16.321, 16.833], [-1.479, 17.209, 18.917], [0.156, 18.666, 18.852], [0.148, 19.473, 16.723], [-1.468, 20.99, 16.732], [1.806, 12.609, 18.934], [3.456, 14.059, 18.926], [3.463, 14.864, 16.817], [1.805, 16.328, 16.827], [1.791, 17.207, 18.914], [3.446, 18.646, 18.888], [3.454, 19.429, 16.769], [1.816, 20.921, 16.788], [1.588, 5.049, 14.062], [-0.012, -0.032, 14.065], [-1.669, 6.362, 13.8], [-3.279, 0.991, 13.868], [-4.913, 7.513, 13.872], [-6.58, 2.3, 13.84], [-8.191, 8.583, 14.196], [-9.841, 3.647, 14.199], [-10.688, 6.629, 13.036], [-5.736, 10.651, 13.119], [-0.892, 3.112, 13.178], [4.108, 7.065, 13.095], [-4.086, 4.262, 13.255], [0.818, 8.27, 13.145], [-7.338, 5.481, 13.078], [-2.516, 9.578, 13.219], [-9.86, 9.173, 10.856], [-11.503, 4.013, 10.856], [0.0, 5.733, 10.856], [-1.643, 0.573, 10.856], [-3.287, 6.88, 10.856], [-4.93, 1.72, 10.856], [-6.573, 8.026, 10.856], [-8.217, 2.867, 10.856], [-9.038, 6.02, 10.074], [-4.108, 10.033, 10.074], [0.822, 2.58, 10.074], [-7.395, 11.18, 10.074], [-2.465, 3.727, 10.074], [2.465, 7.74, 10.074], [-5.752, 4.873, 10.074], [-0.822, 8.886, 10.074], [-8.217, 8.6, 7.878], [-9.86, 3.44, 7.878], [1.643, 5.16, 7.878], [-13.147, 4.586, 7.878], [-1.643, 6.306, 7.878], [-3.287, 1.147, 7.878], [-4.93, 7.453, 7.878], [-6.573, 2.293, 7.878], [-7.395, 5.446, 7.0], [-2.465, 9.46, 7.0], [-10.682, 6.593, 7.0], [-5.752, 10.606, 7.0], [-0.822, 3.153, 7.0], [4.108, 7.166, 7.0], [-4.108, 4.3, 7.0], [0.822, 8.313, 7.0]]}, "structure_after_dft": {"cell_A": [[6.573, 9.173, 0.0], [-13.147, 4.587, 0.0], [0.0, 0.0, 25.935]], "symbols": ["P", "P", "P", "P", "P", "P", "P", "P", "P", "P", "P", "P", "P", "P", "P", "P", "P", "P", "P", "P", "P", "P", "P", "P", "P", "P", "P", "P", "P", "P", "P", "P", "P", "P", "P", "P", "P", "P", "P", "P", "Tl", "Tl", "Tl", "Tl", "Tl", "Tl", "Tl", "Tl", "Tl", "Tl", "Tl", "Tl", "Tl", "Tl", "Tl", "Tl", "Tl", "Tl", "Tl", "Tl", "Tl", "Tl", "Tl", "Tl", "Tl", "Tl", "Tl", "Tl", "Tl", "Tl", "Tl", "Tl", "Tl", "Tl", "Tl", "Tl", "Tl", "Tl", "Tl", "Tl", "Tl", "Tl", "Tl", "Tl", "Tl", "Tl", "Tl", "Tl"], "positions_A": [[-11.339, 12.587, 19.005], [-9.689, 14.048, 19.046], [-9.701, 14.869, 16.926], [-11.339, 16.359, 16.891], [-8.046, 12.582, 18.973], [-6.409, 14.06, 19.008], [-6.41, 14.887, 16.902], [-8.061, 16.361, 16.857], [-8.052, 17.18, 18.982], [-6.41, 18.645, 19.013], [-6.418, 19.488, 16.904], [-8.054, 20.978, 16.91], [-4.764, 12.592, 18.992], [-3.128, 14.069, 18.981], [-3.121, 14.878, 16.861], [-4.766, 16.369, 16.849], [-4.758, 17.184, 18.97], [-3.124, 18.66, 18.985], [-3.127, 19.485, 16.868], [-4.771, 20.974, 16.864], [-1.484, 8.025, 19.046], [0.173, 9.479, 19.036], [0.167, 10.281, 16.899], [-1.469, 11.775, 16.901], [-1.478, 12.606, 19.016], [0.166, 14.071, 18.988], [0.177, 14.885, 16.862], [-1.474, 16.356, 16.898], [-1.478, 17.193, 19.001], [0.159, 18.67, 18.973], [0.162, 19.467, 16.841], [-1.476, 20.967, 16.838], [1.808, 12.6, 19.01], [3.452, 14.064, 19.01], [3.455, 14.896, 16.892], [1.814, 16.38, 16.926], [1.807, 17.207, 19.04], [3.453, 18.672, 18.996], [3.458, 19.463, 16.854], [1.811, 20.948, 16.873], [1.652, 5.14, 13.979], [-0.005, 0.001, 13.957], [-1.659, 6.361, 13.86], [-3.249, 1.12, 13.862], [-4.954, 7.439, 13.86], [-6.566, 2.266, 13.876], [-8.187, 8.591, 14.021], [-9.888, 3.507, 14.036], [-10.673, 6.619, 12.971], [-5.765, 10.608, 12.972], [-0.807, 3.174, 12.989], [4.12, 7.151, 12.976], [-4.097, 4.284, 13.033], [0.852, 8.303, 13.032], [-7.408, 5.419, 12.969], [-2.532, 9.502, 13.061], [-9.86, 9.173, 10.925], [-11.503, 4.013, 10.925], [0.0, 5.733, 10.925], [-1.643, 0.573, 10.925], [-3.287, 6.88, 10.925], [-4.93, 1.72, 10.925], [-6.573, 8.026, 10.925], [-8.217, 2.867, 10.925], [-9.038, 6.02, 9.879], [-4.108, 10.033, 9.879], [0.822, 2.58, 9.879], [-7.395, 11.18, 9.879], [-2.465, 3.727, 9.879], [2.465, 7.74, 9.879], [-5.752, 4.873, 9.879], [-0.822, 8.886, 9.879], [-8.217, 8.6, 7.885], [-9.86, 3.44, 7.885], [1.643, 5.16, 7.885], [-13.147, 4.586, 7.885], [-1.643, 6.306, 7.885], [-3.287, 1.147, 7.885], [-4.93, 7.453, 7.885], [-6.573, 2.293, 7.885], [-7.395, 5.446, 6.832], [-2.465, 9.46, 6.832], [-10.682, 6.593, 6.832], [-5.752, 10.606, 6.832], [-0.822, 3.153, 6.832], [4.108, 7.166, 6.832], [-4.108, 4.3, 6.832], [0.822, 8.313, 6.832]]}}, {"contact_thickness": "8 planes", "contact_strains": [0.0056, -0.0215], "area_A2": 150.74, "weight": 0.5, "values": {"electron_barrier_eV": 0.256, "hole_barrier_eV": 1.261, "work_function_of_slab_underside_eV": 3.602, "vacuum_level_change_on_adding_sheet_eV": 0.702, "rigid_work_of_separation_J_per_m2": 0.497, "spacing_between_outer_planes_A": 2.943}, "largest_force_eV_per_A": 0.011, "structure_from_learned_potential": {"cell_A": [[6.573, 9.173, 0.0], [-13.147, 4.587, 0.0], [0.0, 0.0, 29.089]], "symbols": ["P", "P", "P", "P", "P", "P", "P", "P", "P", "P", "P", "P", "P", "P", "P", "P", "P", "P", "P", "P", "P", "P", "P", "P", "P", "P", "P", "P", "P", "P", "P", "P", "P", "P", "P", "P", "P", "P", "P", "P", "Tl", "Tl", "Tl", "Tl", "Tl", "Tl", "Tl", "Tl", "Tl", "Tl", "Tl", "Tl", "Tl", "Tl", "Tl", "Tl", "Tl", "Tl", "Tl", "Tl", "Tl", "Tl", "Tl", "Tl", "Tl", "Tl", "Tl", "Tl", "Tl", "Tl", "Tl", "Tl", "Tl", "Tl", "Tl", "Tl", "Tl", "Tl", "Tl", "Tl", "Tl", "Tl", "Tl", "Tl", "Tl", "Tl", "Tl", "Tl", "Tl", "Tl", "Tl", "Tl", "Tl", "Tl", "Tl", "Tl", "Tl", "Tl", "Tl", "Tl", "Tl", "Tl", "Tl", "Tl"], "positions_A": [[-11.347, 12.588, 22.066], [-9.698, 14.036, 22.07], [-9.716, 14.895, 19.972], [-11.371, 16.36, 19.98], [-8.062, 12.578, 22.015], [-6.419, 14.029, 22.048], [-6.426, 14.895, 19.955], [-8.065, 16.382, 19.915], [-8.056, 17.169, 22.04], [-6.412, 18.623, 22.059], [-6.416, 19.48, 19.971], [-8.086, 20.929, 19.962], [-4.789, 12.564, 22.045], [-3.154, 14.024, 22.038], [-3.156, 14.848, 19.928], [-4.773, 16.36, 19.887], [-4.768, 17.174, 22.011], [-3.137, 18.637, 22.017], [-3.143, 19.496, 19.91], [-4.789, 20.982, 19.94], [-1.502, 7.994, 22.082], [0.144, 9.446, 22.083], [0.155, 10.26, 19.967], [-1.502, 11.726, 19.958], [-1.512, 12.571, 22.061], [0.134, 14.025, 22.046], [0.138, 14.804, 19.921], [-1.494, 16.29, 19.983], [-1.501, 17.181, 22.064], [0.138, 18.633, 21.998], [0.127, 19.445, 19.868], [-1.491, 20.962, 19.88], [1.787, 12.575, 22.09], [3.434, 14.029, 22.078], [3.438, 14.829, 19.967], [1.781, 16.294, 19.969], [1.772, 17.175, 22.057], [3.425, 18.616, 22.029], [3.433, 19.405, 19.909], [1.793, 20.895, 19.931], [1.562, 5.025, 17.223], [-0.033, -0.042, 17.215], [-1.688, 6.376, 16.945], [-3.299, 0.964, 17.016], [-4.93, 7.508, 17.025], [-6.588, 2.285, 16.994], [-8.215, 8.55, 17.355], [-9.86, 3.658, 17.369], [-10.73, 6.618, 16.189], [-5.771, 10.647, 16.298], [-0.939, 3.112, 16.408], [4.089, 7.037, 16.282], [-4.106, 4.262, 16.487], [0.801, 8.258, 16.333], [-7.35, 5.471, 16.25], [-2.558, 9.596, 16.451], [-9.86, 9.173, 14.045], [-11.503, 4.013, 14.045], [0.0, 5.733, 14.045], [-1.643, 0.573, 14.045], [-3.287, 6.88, 14.045], [-4.93, 1.72, 14.045], [-6.573, 8.026, 14.045], [-8.217, 2.867, 14.045], [-9.038, 6.02, 13.161], [-4.108, 10.033, 13.161], [0.822, 2.58, 13.161], [-7.395, 11.18, 13.161], [-2.465, 3.727, 13.161], [2.465, 7.74, 13.161], [-5.752, 4.873, 13.161], [-0.822, 8.886, 13.161], [-8.217, 8.6, 11.043], [-9.86, 3.44, 11.043], [1.643, 5.16, 11.043], [-13.147, 4.586, 11.043], [-1.643, 6.306, 11.043], [-3.287, 1.147, 11.043], [-4.93, 7.453, 11.043], [-6.573, 2.293, 11.043], [-7.395, 5.446, 10.1], [-2.465, 9.46, 10.1], [-10.682, 6.593, 10.1], [-5.752, 10.606, 10.1], [-0.822, 3.153, 10.1], [4.108, 7.166, 10.1], [-4.108, 4.3, 10.1], [0.822, 8.313, 10.1], [-6.573, 8.026, 7.997], [-8.217, 2.867, 7.997], [-9.86, 9.173, 7.997], [-11.503, 4.013, 7.997], [0.0, 5.733, 7.997], [-1.643, 0.573, 7.997], [-3.287, 6.88, 7.997], [-4.93, 1.72, 7.997], [-5.752, 4.873, 7.0], [-0.822, 8.886, 7.0], [-9.038, 6.02, 7.0], [-4.108, 10.033, 7.0], [0.822, 2.58, 7.0], [-7.395, 11.18, 7.0], [-2.465, 3.727, 7.0], [2.465, 7.74, 7.0]]}, "structure_after_dft": {"cell_A": [[6.573, 9.173, 0.0], [-13.147, 4.587, 0.0], [0.0, 0.0, 29.089]], "symbols": ["P", "P", "P", "P", "P", "P", "P", "P", "P", "P", "P", "P", "P", "P", "P", "P", "P", "P", "P", "P", "P", "P", "P", "P", "P", "P", "P", "P", "P", "P", "P", "P", "P", "P", "P", "P", "P", "P", "P", "P", "Tl", "Tl", "Tl", "Tl", "Tl", "Tl", "Tl", "Tl", "Tl", "Tl", "Tl", "Tl", "Tl", "Tl", "Tl", "Tl", "Tl", "Tl", "Tl", "Tl", "Tl", "Tl", "Tl", "Tl", "Tl", "Tl", "Tl", "Tl", "Tl", "Tl", "Tl", "Tl", "Tl", "Tl", "Tl", "Tl", "Tl", "Tl", "Tl", "Tl", "Tl", "Tl", "Tl", "Tl", "Tl", "Tl", "Tl", "Tl", "Tl", "Tl", "Tl", "Tl", "Tl", "Tl", "Tl", "Tl", "Tl", "Tl", "Tl", "Tl", "Tl", "Tl", "Tl", "Tl"], "positions_A": [[-11.357, 12.558, 22.078], [-9.707, 14.015, 22.118], [-9.718, 14.85, 19.999], [-11.36, 16.336, 19.969], [-8.066, 12.548, 22.045], [-6.429, 14.025, 22.083], [-6.429, 14.865, 19.98], [-8.077, 16.343, 19.939], [-8.069, 17.155, 22.065], [-6.426, 18.621, 22.086], [-6.435, 19.456, 19.974], [-8.075, 20.943, 19.986], [-4.782, 12.561, 22.064], [-3.147, 14.04, 22.059], [-3.142, 14.852, 19.94], [-4.784, 16.345, 19.928], [-4.778, 17.157, 22.051], [-3.144, 18.633, 22.062], [-3.148, 19.448, 19.941], [-4.79, 20.943, 19.938], [-1.505, 8.0, 22.118], [0.152, 9.449, 22.109], [0.147, 10.254, 19.974], [-1.491, 11.747, 19.97], [-1.501, 12.574, 22.088], [0.142, 14.039, 22.065], [0.152, 14.848, 19.937], [-1.494, 16.329, 19.97], [-1.496, 17.168, 22.073], [0.138, 18.646, 22.045], [0.145, 19.44, 19.912], [-1.5, 20.933, 19.909], [1.786, 12.57, 22.088], [3.432, 14.034, 22.089], [3.436, 14.858, 19.97], [1.792, 16.34, 20.001], [1.784, 17.183, 22.112], [3.43, 18.646, 22.066], [3.437, 19.434, 19.926], [1.792, 20.924, 19.942], [1.622, 5.12, 17.041], [-0.015, -0.015, 17.048], [-1.667, 6.342, 16.946], [-3.28, 1.095, 16.949], [-4.938, 7.476, 16.962], [-6.564, 2.299, 16.96], [-8.211, 8.584, 17.097], [-9.867, 3.519, 17.097], [-10.698, 6.613, 16.186], [-5.762, 10.607, 16.206], [-0.849, 3.154, 16.246], [4.104, 7.146, 16.202], [-4.106, 4.299, 16.211], [0.829, 8.292, 16.246], [-7.379, 5.44, 16.189], [-2.512, 9.515, 16.28], [-9.86, 9.173, 14.05], [-11.503, 4.013, 14.05], [0.0, 5.733, 14.05], [-1.643, 0.573, 14.05], [-3.287, 6.88, 14.05], [-4.93, 1.72, 14.05], [-6.573, 8.026, 14.05], [-8.217, 2.867, 14.05], [-9.038, 6.02, 13.126], [-4.108, 10.033, 13.126], [0.822, 2.58, 13.126], [-7.395, 11.18, 13.126], [-2.465, 3.727, 13.126], [2.465, 7.74, 13.126], [-5.752, 4.873, 13.126], [-0.822, 8.886, 13.126], [-8.217, 8.6, 11.056], [-9.86, 3.44, 11.056], [1.643, 5.16, 11.056], [-13.147, 4.586, 11.056], [-1.643, 6.306, 11.056], [-3.287, 1.147, 11.056], [-4.93, 7.453, 11.056], [-6.573, 2.293, 11.056], [-7.395, 5.446, 10.102], [-2.465, 9.46, 10.102], [-10.682, 6.593, 10.102], [-5.752, 10.606, 10.102], [-0.822, 3.153, 10.102], [4.108, 7.166, 10.102], [-4.108, 4.3, 10.102], [0.822, 8.313, 10.102], [-6.573, 8.026, 8.045], [-8.217, 2.867, 8.045], [-9.86, 9.173, 8.045], [-11.503, 4.013, 8.045], [0.0, 5.733, 8.045], [-1.643, 0.573, 8.045], [-3.287, 6.88, 8.045], [-4.93, 1.72, 8.045], [-5.752, 4.873, 7.107], [-0.822, 8.886, 7.107], [-9.038, 6.02, 7.107], [-4.108, 10.033, 7.107], [0.822, 2.58, 7.107], [-7.395, 11.18, 7.107], [-2.465, 3.727, 7.107], [2.465, 7.74, 7.107]]}}], "notes_on_the_results": {"notes": ["in the slab's own method the sheet's conduction edge lies at +0.04 eV from the Fermi level, so with 0.1 eV of smearing electrons enter that band and hold the Fermi level there; the electron barrier uses HSE06's edge with its spin–orbit shift, which lies at +0.26 eV from that one"]}, "run_times": ["starting structure from the learned potential PET-MAD, 2 runs (88 to 104 atoms): 48 to 50 s each on 16 vCPUs (AMD EPYC, Intel Xeon).", "r²SCAN+rVV10 relaxation in our DFT code (88 atoms): 435 s on 16 vCPUs (AMD EPYC).", "r²SCAN+rVV10 single point in our DFT code, 2 runs (88 to 104 atoms): 84 to 86 s each on 60 vCPUs (AMD EPYC).", "r²SCAN+rVV10 single points on the whole and its two parts in our DFT code (88 atoms): 175 s on 16 vCPUs (AMD EPYC).", "r²SCAN+rVV10 relaxation in our DFT code (104 atoms): 749 s on 60 vCPUs (Intel Xeon).", "r²SCAN+rVV10 single points on the whole and its two parts in our DFT code (104 atoms): 83 s on 60 vCPUs (AMD EPYC)."]}